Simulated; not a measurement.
{"formula": "Rb4Ca3H10", "space_group": "I4/mmm", "property": "orbital make-up of the electronic states", "method": {"name": "r²SCAN, with Löwdin's projections of the states", "program": "our DFT code", "known_error": "In our tests on 61 crystals, our DFT code and VASP agreed within 0.05 eV on a centre and 1 point on a share nine times in ten, but another choice of orbitals often changes a share by 10 to 60% of itself, and typically moves a centre by 0.1 eV, or by 0.3 for an early metal's d and 0.7 for a metal's p."}, "notes": ["Our DFT code projects the states on free atoms' orbitals, made orthogonal by Löwdin's method, and our own script averages over energy, so counts and shares are approximate.", "A shell's centre is the mean energy of the middle 80% of its filled states, over all its element's atoms, and its marks are the means around their 10% and 90% points. Its count includes its share of the bonds, so a formally empty shell has one too.", "Energies are from the valence-band top, and states are counted down to −12 eV, or −17 for Rb 4p. A shell may have gaps between its marks, so its centre is a mean and needn't be a level. Weight in a distant band can pull a mark far out, and the centre too.", "The shares of the highest filled and the lowest empty state are means over any states that are degenerate with them. Those within 0.3 eV can differ, since a flatter band nearby can outweigh that state.", "The rest of the states lies in shells that aren't named, such as most elements' outer s, or in no orbital, as between the atoms. Most metals' empty p shells aren't projected on, so their neighbours' counts and shares take in part of that weight.", "The empty d shell of Ca is projected on for the shares, and not for the counts.", "The d shell of Ca is wide enough to take in part of the neighbours' states, so its weight in the filled states can be too high.", "These states are calculated without spin–orbit coupling, which would split Rb 4p.", "The remaining notes are on the crystal's structure and ground state.", "The gap in r²SCAN is typically 20 to 30% too narrow, by our tests."], "structure": {"cell": {"a": 4.504, "c": 32.804}, "sites": [["Rb", "4e", 0, 0, 0.2963], ["Rb", "4e", 0, 0, 0.4314], ["Ca", "2a", 0, 0, 0], ["Ca", "4e", 0, 0, 0.1381], ["H", "4c", 0, 0.5, 0], ["H", "4e", 0, 0, 0.069], ["H", "4e", 0, 0, 0.2079], ["H", "8g", 0, 0.5, 0.1376]], "relaxed_in": "r²SCAN", "starting_structure": "a calculated one from the Alexandria database"}, "values": {"filled_shells": {"Rb 4p": {"electrons_per_atom": 6.0, "centre_eV": -9.97, "lower_mark_eV": -10.1, "upper_mark_eV": -9.9}, "H 1s": {"electrons_per_atom": 1.6, "centre_eV": -0.6, "lower_mark_eV": -1.7, "upper_mark_eV": -0.2}}, "shares_within_0.3_eV_of_the_valence_band_top_percent": {"H 1s": 83, "Ca 3d": 8, "the rest": 8}, "shares_within_0.3_eV_of_the_conduction_band_bottom_percent": {"Ca 3d": 68, "H 1s": 2, "the rest": 31}, "shares_of_the_highest_filled_state_percent": {"H 1s": 90, "Ca 3d": 4, "the rest": 5}, "shares_of_the_lowest_empty_state_percent": {"Ca 3d": 65, "H 1s": 1, "the rest": 34}}, "ground_state": {"method": "r²SCAN", "program": "our DFT code", "energy_above_hull_meV_per_atom": 7, "magnetic_order": "none"}, "notes_on_the_results": {"notes": ["The highest energy at which Rb 4p holds most of the states is −9.80 eV, and the next band begins 6.95 eV above that."]}, "run_times": {"this_property": ["Our DFT code, r²SCAN single point with density of states, 2 runs (17 atoms, 6×6×6 k-mesh, 13×13×13 k-mesh for the density of states): 23 to 26 s each on 16 vCPUs (AMD EPYC).", "Of these, the runs added for the analysis of the shells (methods run: r²SCAN) used 6.9 vCPU-minutes.", "Of these, the runs added for the analysis of the band edges (methods run: r²SCAN) used 6.1 vCPU-minutes.", "A calculation may also rest on runs that weren't added for it."]}}